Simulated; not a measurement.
{"formula": "ScRh3As2", "space_group": "C2/m", "property": "Bader charges", "method": {"name": "r²SCAN, with Bader's analysis of the density", "program": "our DFT code", "known_error": "In our tests on over 100 crystals, our DFT code's and VASP's mean charges of an element differed by 0.01 e in the median, and by about 0.3 e at most, in perchlorates, where our DFT code's match a calculation with all the electrons."}, "notes": ["Sites are numbered by element in the order of the structure's list, and are given only where an element's atoms differ by 0.05 e or more.", "A Bader charge is not an oxidation state: in a salt it's usually smaller, and in an alloy it also counts how the atoms share the space.", "Our own script averages the atoms' charges, and gives any maximum of the density on a bond between two like atoms of a non-metal or metalloid to those atoms.", "Electrons between the atoms, as in an electride, count as an atom's unless the density has a maximum there."], "values": {"mean_charges_e": {"Sc": 1.67, "Rh": -0.41, "As": -0.23}, "charges_of_unlike_sites_e": {"Rh1": -0.39, "Rh2": -0.38, "Rh3": -0.37, "Rh4": -0.46, "Rh5": -0.43, "As1": -0.17, "As2": -0.2, "As3": -0.31}, "mean_basin_volumes_Å3": {"Sc": 11.5, "Rh": 17.2, "As": 16.5}}, "structure": {"cell": {"a": 16.289, "b": 3.883, "c": 9.57, "beta": 107.81}, "sites": [["Sc", "2a", 0, 0, 0], ["Sc", "4i", 0.1494, 0, 0.6901], ["Rh", "2d", 0, 0.5, 0.5], ["Rh", "4i", 0.0368, 0, 0.3202], ["Rh", "4i", 0.2181, 0, 0.3907], ["Rh", "4i", 0.3175, 0, 0.0477], ["Rh", "4i", 0.3862, 0, 0.8081], ["As", "4i", 0.1924, 0, 0.1281], ["As", "4i", 0.362, 0, 0.5427], ["As", "4i", 0.4554, 0, 0.2162]], "relaxed_in": "r²SCAN", "starting_structure": "a calculated one from the Alexandria database"}, "ground_state": {"method": "r²SCAN", "program": "our DFT code", "energy_above_hull_meV_per_atom": 55, "magnetic_order": "none"}, "run_times": {"this_property": ["Our DFT code, r²SCAN single point with Bader charges (18 atoms, 360 k-points): 57 s on 16 vCPUs (Intel Xeon)."]}}